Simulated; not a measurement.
{"formula": "Mn3AuN", "space_group": "Pm-3m", "property": "magnetocrystalline anisotropy and orbital moments", "method": {"name": "r²SCAN with spin–orbit coupling, by second variation with a local stand-in for r²SCAN's exchange–correlation kernel in the spins' response", "program": "dft", "known_error": "We haven't tested its orbital moments against measurements."}, "notes": ["Orbital moments are means over a site's atoms, within atomic spheres, in second variation, and positive where parallel to the atom's spin.", "The finest k-mesh has 729 points, with 48 empty bands and a smearing of 0.1 eV.", "The remaining notes are on the crystal's structure and ground state.", "r²SCAN can give a metal moments that are too large, or that the real one lacks, and can choose the wrong order.", "r²SCAN's large moments on Mn made several metals' volumes over 5% too large in our tests."], "caution": "The crystal's structure or ground state is in some doubt; see the notes after the results.", "structure": {"cell": {"a": 4.017}, "sites": [["Mn", "3c", 0, 0.5, 0.5], ["Au", "1a", 0, 0, 0], ["N", "1b", 0.5, 0.5, 0.5]], "relaxed_in": "r²SCAN", "starting_structure": "a calculated one from the Materials Cloud three-dimensional crystals database, as copied in the data set Massive Atomic Diversity"}, "values": {"anisotropy_constant_MJ_per_m3": null, "spin_magnetisation_T": 1.96, "orbital_moments_μB": {"spins along a": {"Mn": 0.007, "Au": 0.075, "N": -0.003}}}, "ground_state": {"method": "r²SCAN", "program": "dft", "energy_above_hull_meV_per_atom": 0, "magnetic_order": "ferromagnetic", "kind_of_order_is_decided_in_this_method": false}, "notes_on_the_results": {"notes": ["Spin–orbit coupling is added to the collinear state by second variation. In r²SCAN the spin moments within atomic spheres are Mn 3.28, Au 0.08, N −0.07 μB.", "The crystal and its order are cubic, so to second order in the coupling no direction is favoured. The fourth-order constant that is left isn't calculated. In a metal it is usually some hundredths of a MJ/m³, but can be much more where an atom has a large orbital moment.", "The remaining notes are on the crystal's structure and ground state.", "The magnetic order is undecided, since the lowest states are too close to rank with confidence."]}, "run_times": {"this_property": ["r²SCAN single point with force-theorem magnetic anisotropy (5 atoms, 9×9×9 k-mesh, spin-polarised): 20 s on 4 vCPUs (Intel Xeon)."]}}